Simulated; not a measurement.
{"step": "Rh(CH3)(CO)2* → Rh(CO)2* + CH3*", "face": "Rh(100)", "about": "Part of a network of reactions for the thermal atomic layer deposition of Rh on itself. The slab was cut from the crystal at rev-vdW-DF2's lattice (a = 3.811 Å), and is 7.6 Å thick, with its lowest 60% of atoms held. In rev-vdW-DF2 its surface energy is 14% above that of the lowest face that was tried, (111). In rev-vdW-DF2's tests of this slab with Cl, CO and an adatom, a finer k-mesh than the energies' moved an energy of adsorption by up to 0.01 eV (0.6%), a wider cell (where the site was the same) by 0.007 eV (0.4%), and more held layers by 0.02 eV (1.1%), where the percentages are of those energies' mean size.", "method": "Plane-wave PAW DFT in our DFT code. rev-vdW-DF2 made the structures and vibrations, from starts that learned potentials proposed, and r²SCAN+rVV10, optB88-vdW and RPBE are single points on those structures. optB88-vdW is close kin to rev-vdW-DF2, so their agreement shows little, and RPBE has no dispersion, so it binds large fragments too weakly. A star marks what is adsorbed. Each fragment is alone in its cell on a clean face, where a film that grows is crowded and rough. Energies are electronic, with no zero-point energy unless they say so. The slab is Rh80, with its lowest 48 atoms held, in a cell of 1.16 nm² by 25 Å, with a dipole correction. Its k-mesh is 2×2 shifted for structures and 3×3 for energies, which are extrapolated from a Gaussian smearing of 0.2 eV. Each energy had a search for lower electronic states. rev-vdW-DF2's also tested for a magnet, and the other methods have spin only where it found one. Wavenumbers are with the slab held still, so by the reduced mass the stretch of a bond to one of its atoms is too low, by up to about half where that atom is much the lighter. Reactants and products are each at their lowest found, and apart, from runs that aren't among those timed here. Atoms count as bonded within 1.22 times the sum of their covalent radii plus 0.1 Å, and hollows of different stacking aren't told apart.", "search": "The learned potential PET-MAD began 18 scans and 40 guesses with the bonds half made, and refined the lowest, which it also tried at 24 other places. Another learned potential climbed from 32 copies of the lowest tops. DFT tried 3 of the lowest paths, and a lower one may exist. Moves between sites and conformers are taken to be faster than the step. One calculator jumped between all these structures, which is the likely cause of any warning on its trajectory's energy.", "known_errors": ["Against 15 barriers of small molecules on Ru, Rh, Ir and NiAl, derived from measurements (three are those of functionals that match molecular beams, one of them RPBE), the mean absolute error was 0.41 eV (46% of the mean size) in rev-vdW-DF2, 0.50 (55%) in r²SCAN+rVV10, 0.35 (39%) in optB88-vdW and 0.16 (18%) in RPBE. On average rev-vdW-DF2 put the 7 from the gas 0.56 eV (77%) too low, the 5 splittings on the surface 0.29 eV (31%) too low and the 3 recombinations 0.28 eV (22%) too high. In rev-vdW-DF2, 29 differences between them of over 0.2 eV (0.87 on average) were 58% off, and 86% had the right sign. So rev-vdW-DF2 missed our pass mark (0.2 eV and 25%, with differences under 50% off and 85% right in sign). RPBE met it. Trends between faces are barely tested. No measured case had a halogen, a precursor or a large ligand, or was on Mo or a silicide.", "In all 26 whole reactions that were checked against tabulated enthalpies (of metal halides, carbonyls and RuO₄), all four methods put the way from the gaseous precursor to the film too far uphill, by a mean 1.6 to 1.9 eV a molecule (47% to 57% of the mean size). Their spread doesn't show this error, and how it's shared among the steps is unknown.", "A random 162 steps were searched again on PET-MAD alone, about three times as hard and from another seed. In rev-vdW-DF2 its top was over 0.1 eV lower (about 14% of a typical barrier) in 24, and that much higher in 11. Only 10 of the lower ones were converged saddles that lead to the products, and those were at most 0.5 eV lower.", "As a test of the program alone, VASP made r²SCAN+rVV10 single points on the same structures for 1099 steps of smaller fragments without spin. Its barriers differed from our DFT code's by a mean 0.004 eV (0.6% of their mean size), and by at most 0.03."], "outcome": "The top is a saddle that was converged on DFT's forces, with a negative curvature along its mode. DFT relaxations from its two sides gave the structures before and after it. Those could stop at 0.05 eV/Å, so either may be a shelf and no true minimum.", "top_above_the_reactants_eV": {"rev-vdW-DF2": 0.05, "r²SCAN+rVV10": 0.04, "optB88-vdW": 0.03, "RPBE": 0.05, "range": "0.02 eV, of values near zero (0.02 eV without RPBE)"}, "reaction_energy_eV": {"rev-vdW-DF2": -0.19, "r²SCAN+rVV10": -0.2, "optB88-vdW": -0.2, "RPBE": -0.27, "range": "0.08 eV, 37% of their mean size (0.01 eV without RPBE)", "signs": "agree"}, "rates": {"about": "By transition-state theory, at kT/h over the highest in free energy of the top and the two sides, with no tunnelling, diffusion or count of equivalent paths. Where two fragments meet, a constant is per site, and is to be multiplied by both coverages. The adsorbate's atoms vibrate harmonically on a rigid slab, with imaginary modes and those under 50 cm⁻¹ raised to that, which understates the entropy of what is loosely bound.", "°C": [200, 300, 400], "forward": {"rev-vdW-DF2_zero_point_change_to_the_top_eV": -0.02, "rev-vdW-DF2_prefactor_over_the_top_at_300_°C_per_s": "4.1e+12", "log10_rate_constant_per_s": {"rev-vdW-DF2": [12.3, 12.4, 12.4], "r²SCAN+rVV10": [12.4, 12.5, 12.5], "optB88-vdW": [12.5, 12.5, 12.5], "RPBE": [12.3, 12.4, 12.5], "range": [0.2, 0.1, 0.1], "range_without_RPBE": [0.2, 0.1, 0.1]}}, "backward": {"rev-vdW-DF2_zero_point_change_to_the_top_eV": -0.01, "rev-vdW-DF2_prefactor_over_the_top_at_300_°C_per_s": "3.5e+12", "log10_rate_constant_per_s": {"rev-vdW-DF2": [10.1, 10.5, 10.8], "r²SCAN+rVV10": [10.1, 10.5, 10.8], "optB88-vdW": [10.2, 10.6, 10.9], "RPBE": [9.3, 9.9, 10.3], "range": [0.9, 0.7, 0.6], "range_without_RPBE": [0.1, 0.1, 0.1]}}}, "in_rev-vdW-DF2": {"apart": {"Rh(CH3)(CO)2*": "Rh to 4 Rh; C to 1 Rh (×3)", "Rh(CO)2*": "Rh to 4 Rh; C to 1 Rh (×2)", "CH3*": "C to 2 Rh; H to 1 Rh"}, "along_the_path": {"before": {"eV_against_the_top_on_the_structures_mesh": -0.04, "parting_Rh1–C2_Å": 2.39, "bonded": "Rh to 4 Rh; C to 1 Rh (×3)"}, "top": {"eV_against_the_top_on_the_structures_mesh": 0.0, "parting_Rh1–C2_Å": 2.76, "bonded": "Rh to 4 Rh; C to 1 Rh (×3)"}, "after": {"eV_against_the_top_on_the_structures_mesh": -0.07, "parting_Rh1–C2_Å": 3.18, "bonded": "Rh to 4 Rh; C to 2 Rh; H to 1 Rh; C to 1 Rh (×2)"}}, "at_the_top": {"bonds_to_the_slab_Å": {"Rh1–Rh(s)": [2.6, 2.61, 2.65, 2.65], "C2–Rh(s)": [2.09], "C6–Rh(s)": [1.98], "C8–Rh(s)": [1.99]}, "own_bonds_Å": {"C2–H3": 1.12, "C2–H4": 1.12, "C2–H5": 1.1, "Rh1–C6": 2.04, "C6–O7": 1.18, "Rh1–C8": 2.02, "C8–O9": 1.18}, "bader_charge_e": -0.45, "bader_charges_e": {"Rh1": 0.25, "C2": -0.19, "H3": -0.0, "H4": 0.01, "H5": 0.03, "C6": 0.8, "O7": -1.08, "C8": 0.81, "O9": -1.08}, "work_function_eV": {"clean": 5.37, "with_it": 5.49}, "d_band_centre_of_the_bonded_atoms_when_clean_eV": -1.69, "largest_move_of_a_slab_atom_Å": 0.19, "wavenumbers_cm-1": "95i 38 40 94 100 117 151 198 207 213 301 361 374 398 404 433 458 614 644 1171 1304 1317 1808 1831 2685 2750 2968", "structure_Å": "Rh1 0.00 0.00 1.82; C2 2.15 -1.73 2.03; H3 1.63 -1.07 2.78; H4 3.23 -1.47 2.14; H5 1.99 -2.77 2.33; C6 1.23 1.61 2.08; O7 1.57 2.22 3.02; C8 -1.49 -1.34 2.11; O9 -2.05 -1.77 3.05; Rh(s) -1.45 -1.44 0.12; Rh(s) -1.36 1.35 0.04; Rh(s) 1.39 -1.39 0.11; Rh(s) 1.42 1.46 0.12"}}, "run_times": ["a search for a fragment's poses with the learned potential PET-MAD (89 atoms): 642 s on 16 vCPUs (AMD EPYC).", "a search for a step's saddles with the learned potential PET-MAD (89 atoms): 2,719 s on 16 vCPUs (AMD EPYC).", "rev-vdW-DF2 search for a saddle and its ends in our DFT code, with the learned potential PET-MAD choosing the steps (89 atoms): 1,320 s on 16 vCPUs (Intel Xeon).", "rev-vdW-DF2 relaxation of a slab in our DFT code (80 atoms): 67 s on 16 vCPUs (Intel Xeon).", "rev-vdW-DF2 single point on a slab in our DFT code, with a search for lower electronic states, 3 runs (80 to 89 atoms): 36 to 690 s each on 16 vCPUs (AMD EPYC, Intel Xeon).", "r²SCAN+rVV10 single point on a slab in our DFT code, with a search for lower electronic states, 2 runs (80 to 89 atoms): 157 to 230 s each on 16 vCPUs (AMD EPYC).", "optB88-vdW single point on a slab in our DFT code, with a search for lower electronic states, 2 runs (80 to 89 atoms): 129 to 205 s each on 16 vCPUs (Intel Xeon).", "RPBE single point on a slab in our DFT code, with a search for lower electronic states, 2 runs (80 to 89 atoms): 63 to 153 s each on 16 vCPUs (AMD EPYC, Intel Xeon).", "searches for saddles and their ends with a learned potential, and not DFT (89 atoms): 31 s on one shared H100.", "rev-vdW-DF2 force constants of an adsorbate by finite differences in our DFT code, 2 runs (89 atoms): 574 to 978 s each on 16 vCPUs (AMD EPYC, Intel Xeon)."]}